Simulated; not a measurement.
{"formula": "Ag2CmO4", "space_group": "C2/c", "property": "relaxed structure and formation energy", "method": {"name": "r²SCAN", "program": "dft", "known_error": "On compounds of Pa to Cm in our tests, with or without rVV10, it missed over 50 measured formation enthalpies by 0.07 to 0.08 eV per atom and 147 volumes by 2.2% on average."}, "notes": ["DFT took every step of the relaxation. No distortion of lower symmetry was looked for, except any that an order of spins or orbitals brings, so the crystal may be unstable against one.", "The values with spin–orbit coupling rest on a further run, with no atom moved and the spins started along c. All the others leave it out. With Pa to Cm we haven't tested the coupling's effect on the formation energy against measurement, and it can differ much between functionals and between programs.", "The hull is built from a list of measured and predicted phases of these elements, in the same method. Most of those were relaxed by a learned potential and then loosely by DFT, which in a few left the potential's cell as it was.", "In our tests the cohesive energies of 22 transition metals missed by 0.4 eV per atom on average, and a compound carries its elements' errors in proportion.", "In our tests the cohesive energies of Th to Cm missed by up to 1 eV per atom.", "The density takes Cm's mass number as 247.", "A label such as Ag1 counts that element's sites, in the structure's order.", "The formation energy is relative to fcc Ag, antiferromagnetic distorted double hcp Cm and O₂ molecules.", "Our list of phases has no other structure of this formula, so none was compared.", "Nearly all the compounds of Cm from which the hull is built are copies of like elements' compounds, so a missing competing phase is likelier than usual.", "Curium has no stable isotope, so this crystal is radioactive.", "A non-collinear magnetic order, of which none was calculated, may be lower.", "r²SCAN can choose the wrong magnetic order, or give one to a crystal that really has none."], "caution": "Some of these results are doubtful; see the notes after them.", "values": {"formation_energy_eV_per_atom": -1.409, "energy_above_hull_meV_per_atom": 0, "cohesive_energy_eV_per_atom": 4.39, "band_gap_eV": 0.11, "gap_is_direct": false, "least_direct_gap_eV": 0.32, "density_g_per_cm3": 9.49, "volume_Å3_per_atom": 13.17, "magnetic_order": "ferrimagnetic", "kind_of_order_is_decided_in_this_method": true, "net_moment_μB_per_formula_unit": 6.0, "formation_energy_with_spin_orbit_eV_per_atom": -1.405, "band_gap_with_spin_orbit_eV": 0.13, "dimensions_of_bonding": 3, "is_polar": false, "nearest_neighbours_Å": {"Ag–O": 2.01, "Cm–O": 2.44}, "neighbours": {"Ag1": "4 O (2 at 2.14 and 2 at 2.16 Å) and 2 Ag at 2.98 Å [AgO₄ square, angles 80 to 100°]", "Ag2": "4 O (2 at 2.01 and 2 at 2.03 Å) and 2 Ag at 3.03 Å [AgO₄ square, angles 84 to 96°]", "Cm": "8 O at 2.44 to 2.49 Å", "O1": "2 Ag at 2.01 and 2.16 Å (104° apart) and 2 Cm at 2.45 and 2.46 Å", "O2": "2 Ag at 2.03 and 2.14 Å (107° apart) and 2 Cm at 2.44 and 2.49 Å"}, "shortest_distances_of_other_pairs_Å": {"Ag–Cm": 3.52, "Cm–Cm": 3.92}, "lowest_mixture_of_other_formulas": [{"formula": "AgO", "space_group": "P2_1/c", "share_of_atoms": 0.571, "formation_energy_eV_per_atom": -0.156, "structure_is_from": "the Materials Project"}, {"formula": "CmO2", "space_group": "Fm-3m", "share_of_atoms": 0.429, "formation_energy_eV_per_atom": -3.026}], "energy_above_that_mixture_meV_per_atom": -23}, "structure": {"cell": {"a": 8.312, "b": 10.204, "c": 5.966, "beta": 133.21}, "sites": [["Ag", "4a", 0, 0, 0], ["Ag", "4c", 0.25, 0.25, 0], ["Cm", "4e", 0, 0.3754, 0.25], ["O", "8f", 0.1653, 0.1831, 0.2235], ["O", "8f", 0.1913, 0.4277, 0.0831]], "relaxed_in": "r²SCAN", "before_relaxation": {"source": "a guess, made by putting other elements into another crystal's structure, with its cell estimated from like compounds, by learned potentials and a fit to DFT's volumes", "space_group": "C2/c", "cell": {"a": 8.429, "b": 10.081, "c": 5.979, "beta": 134.26}, "sites": [["Ag", "4a", 0, 0, 0], ["Ag", "4c", 0.25, 0.25, 0], ["Cm", "4e", 0, 0.3754, 0.25], ["O", "8f", 0.1637, 0.1836, 0.2215], ["O", "8f", 0.1894, 0.4292, 0.0856]]}}, "notes_on_the_results": {"notes": ["Through its 4 O, each Ag shares edges with 2 Cm, and corners with 4 Ag (Ag–O–Ag 104 to 107°) and 4 Cm. Through its 8 O, Cm shares edges with 4 Ag and 4 Cm, and corners with 8 Ag.", "The relaxed crystal is itself among the listed phases, one built by analogy with a form of SmCu₂O₄.", "The band gap runs from the top of the valence bands at Γ in the minority spin to the bottom of the conduction bands at Γ in the other. The least direct gap within one spin lies at the zone-boundary point k = (0, 1, 0). Here k is in the reciprocal axes of the conventional cell.", "Spin–orbit coupling changes the gap by at most a third, and on average narrows the direct gaps by under a third of the least one, so the bands are taken not to be inverted by it.", "Without a U, the gap in r²SCAN of a compound with moments on an open d shell can be several times too narrow."]}, "run_times": {"relaxation_and_ground_state": ["r²SCAN single point (14 atoms, 60 k-points, spin-polarised): 56 s on 4 vCPUs (Intel Xeon).", "r²SCAN single point, 17 runs (spin-polarised): from 16 s (14 atoms, 5×5×5 k-mesh, light settings) to 5.6 min (28 atoms, 126 k-points) on 16 vCPUs, summing to 20 min.", "r²SCAN relaxation, 2 runs (spin-polarised): 4.9 min (14 atoms, 200 k-points, 7 steps) and 14 min (28 atoms, 126 k-points, 5 steps) on 16 vCPUs (Intel Xeon).", "r²SCAN single point with band energies, 4 runs (14 atoms, spin-polarised): from 26 s (75 k-points, bands at 17 k-points) to 50 s (252 k-points, bands at 200 k-points) on 16 vCPUs, summing to 2.4 min.", "r²SCAN+SOC single point with band energies, 2 runs (14 atoms, 75 k-points): 1.7 min (bands at 17 k-points) and 5.6 min (with a search for the band edges over many further k-points) on 16 vCPUs (Intel Xeon).", "Together these used 13 vCPU-hours."]}}